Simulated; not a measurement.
{"series": "The ions of WHX, in the gas", "what_changes": "the ligand X", "about": "These values are gathered from the members' own records, and the series may have further members that aren't given here. A pair of members is compared in the methods that have both. The methods disagree on it if two put it in opposite orders, each by more than any stated margin, and it's otherwise too close to tell if one is within that margin. Signs are counted likewise. A percentage is null where the mean size is within the margin. Agreement between methods doesn't show that they're right.", "quantities": [{"quantity": "the vertical ionisation energy, in eV", "methods_and_checks": ["Single points in PySCF, in a triple-zeta basis with diffuse functions (quadruple zeta for CCSD(T)), on ωB97X-D3(BJ) structures, with a shared spin–orbit shift and, unless the value is vertical, zero-point energy. A member may never have been made. The check that follows covers only the members that are marked as within it. On 24 measured vertical ionisation energies of transition metals' compounds (d⁰ and d¹⁰ halides and oxides, metallocenes and two carbonyls), ωB97M-V is off by a mean of 0.22 eV (2.3%), which passes the limit of 5% that was set beforehand, as do its trends."], "members": [{"member": "WCpH (X = Cp)", "ωB97M-V": 6.47, "PBE0-D3(BJ)": 6.42, "r²SCAN-D4": 6.43, "B2GP-PLYP-D3(BJ)": 6.53, "CCSD(T)": 6.55}, {"member": "WH2 (X = H)", "ωB97M-V": 8.28, "PBE0-D3(BJ)": 8.41, "r²SCAN-D4": 8.47, "B2GP-PLYP-D3(BJ)": 8.25, "CCSD(T)": 8.28}, {"member": "WHF (X = F)", "ωB97M-V": 8.48, "PBE0-D3(BJ)": 8.58, "r²SCAN-D4": 8.55, "B2GP-PLYP-D3(BJ)": 8.44, "CCSD(T)": 8.47}, {"member": "WHCl (X = Cl)", "ωB97M-V": 8.37, "PBE0-D3(BJ)": 8.41, "r²SCAN-D4": 8.37, "B2GP-PLYP-D3(BJ)": 8.3, "CCSD(T)": 8.34}], "agreement": {"margin": 0.05, "all methods": {"on_each_member's_sign": {"agree": 4, "disagree": 0}, "on_each_pair's_order": {"agree": 5, "disagree": 1}}, "PBE0-D3(BJ) against ωB97M-V": {"on_each_member's_sign": {"agree": 4, "disagree": 0}, "on_each_pair's_order": {"agree": 5, "disagree": 0, "too_close_to_tell": 1}, "mean_difference": 0.055, "mean_absolute_difference_as_percent_of_the_mean_size": 1.0, "mean_absolute_difference_in_changes_between_members_as_percent_of_their_mean_size": 9.8}, "r²SCAN-D4 against ωB97M-V": {"on_each_member's_sign": {"agree": 4, "disagree": 0}, "on_each_pair's_order": {"agree": 5, "disagree": 1}, "mean_difference": 0.055, "mean_absolute_difference_as_percent_of_the_mean_size": 0.9, "mean_absolute_difference_in_changes_between_members_as_percent_of_their_mean_size": 12.4}, "B2GP-PLYP-D3(BJ) against ωB97M-V": {"on_each_member's_sign": {"agree": 4, "disagree": 0}, "on_each_pair's_order": {"agree": 5, "disagree": 0, "too_close_to_tell": 1}, "mean_difference": -0.02, "mean_absolute_difference_as_percent_of_the_mean_size": 0.6, "mean_absolute_difference_in_changes_between_members_as_percent_of_their_mean_size": 6.5}, "CCSD(T) against ωB97M-V": {"on_each_member's_sign": {"agree": 4, "disagree": 0}, "on_each_pair's_order": {"agree": 6, "disagree": 0}, "mean_difference": 0.01, "mean_absolute_difference_as_percent_of_the_mean_size": 0.4, "mean_absolute_difference_in_changes_between_members_as_percent_of_their_mean_size": 5.6}}}, {"quantity": "the adiabatic ionisation energy, in eV", "methods_and_checks": ["Single points in PySCF, in a triple-zeta basis with diffuse functions (quadruple zeta for CCSD(T)), on ωB97X-D3(BJ) structures, with a shared spin–orbit shift and, unless the value is vertical, zero-point energy. A member may never have been made. Each ion has the lowest form that any start reached. Other isomers weren't searched for, and may lie lower. The check that follows covers only the members that are marked as within it. On 23 measured adiabatic ionisation energies of transition metals' compounds (small oxides, carbonyls, Cp compounds and three monofluorides), ωB97M-V is off by a mean of 0.22 eV (2.9%), which passes the limit of 5% that was set beforehand, as do its trends."], "members": [{"member": "WCpH (X = Cp)", "ωB97M-V": 6.31, "PBE0-D3(BJ)": 6.26, "r²SCAN-D4": 6.27, "B2GP-PLYP-D3(BJ)": 6.35, "CCSD(T)": 6.36}, {"member": "WH2 (X = H)", "note": "WH2⁺ has 1 new H–H contact at a bonding distance (0.80 Å). So this value isn't comparable with an intact ion's.", "ωB97M-V": 8.31, "PBE0-D3(BJ)": 8.33, "r²SCAN-D4": 8.42, "B2GP-PLYP-D3(BJ)": 8.26, "CCSD(T)": 8.2}, {"member": "WHF (X = F)", "ωB97M-V": 8.26, "PBE0-D3(BJ)": 8.35, "r²SCAN-D4": 8.33, "B2GP-PLYP-D3(BJ)": 8.24, "CCSD(T)": 8.3}, {"member": "WHCl (X = Cl)", "ωB97M-V": 8.17, "PBE0-D3(BJ)": 8.22, "r²SCAN-D4": 8.18, "B2GP-PLYP-D3(BJ)": 8.11, "CCSD(T)": 8.18}], "agreement": {"margin": 0.05, "all methods": {"on_each_member's_sign": {"agree": 4, "disagree": 0}, "on_each_pair's_order": {"agree": 4, "disagree": 1, "too_close_to_tell": 1}}, "PBE0-D3(BJ) against ωB97M-V": {"on_each_member's_sign": {"agree": 4, "disagree": 0}, "on_each_pair's_order": {"agree": 5, "disagree": 0, "too_close_to_tell": 1}, "mean_difference": 0.0275, "mean_absolute_difference_as_percent_of_the_mean_size": 0.7, "mean_absolute_difference_in_changes_between_members_as_percent_of_their_mean_size": 7.4}, "r²SCAN-D4 against ωB97M-V": {"on_each_member's_sign": {"agree": 4, "disagree": 0}, "on_each_pair's_order": {"agree": 5, "disagree": 0, "too_close_to_tell": 1}, "mean_difference": 0.0375, "mean_absolute_difference_as_percent_of_the_mean_size": 0.7, "mean_absolute_difference_in_changes_between_members_as_percent_of_their_mean_size": 8.4}, "B2GP-PLYP-D3(BJ) against ωB97M-V": {"on_each_member's_sign": {"agree": 4, "disagree": 0}, "on_each_pair's_order": {"agree": 5, "disagree": 0, "too_close_to_tell": 1}, "mean_difference": -0.0225, "mean_absolute_difference_as_percent_of_the_mean_size": 0.5, "mean_absolute_difference_in_changes_between_members_as_percent_of_their_mean_size": 5.4}, "CCSD(T) against ωB97M-V": {"on_each_member's_sign": {"agree": 4, "disagree": 0}, "on_each_pair's_order": {"agree": 4, "disagree": 0, "too_close_to_tell": 2}, "mean_difference": -0.0025, "mean_absolute_difference_as_percent_of_the_mean_size": 0.7, "mean_absolute_difference_in_changes_between_members_as_percent_of_their_mean_size": 8.4}}}, {"quantity": "the adiabatic electron affinity, in eV", "methods_and_checks": ["Single points in PySCF, in a triple-zeta basis with diffuse functions (quadruple zeta for CCSD(T)), on ωB97X-D3(BJ) structures, with a shared spin–orbit shift and, unless the value is vertical, zero-point energy. A member may never have been made. Each ion has the lowest form that any start reached. Other isomers weren't searched for, and may lie lower. The check that follows covers only the members that are marked as within it. On 36 measured adiabatic electron affinities of transition metals' compounds (mostly oxides and carbonyls, with only two halides), ωB97M-V is off by a mean of 0.20 eV (9.8%), which passes the limit of 12% that was set beforehand, as do its trends."], "members": [{"member": "WCpH (X = Cp)", "ωB97M-V": 0.77, "PBE0-D3(BJ)": 0.68, "r²SCAN-D4": 0.74, "B2GP-PLYP-D3(BJ)": 0.91, "CCSD(T)": 0.97}, {"member": "WH2 (X = H)", "ωB97M-V": 0.74, "PBE0-D3(BJ)": 0.75, "r²SCAN-D4": 0.72, "B2GP-PLYP-D3(BJ)": 0.64, "CCSD(T)": 0.8}, {"member": "WHF (X = F)", "note": "The methods disagree on the spin of WHF⁻: the sextet is lower in PBE0-D3(BJ) and r²SCAN-D4, by up to 0.13 eV. The relaxed WHF⁻ is taken as the quartet in every method.", "ωB97M-V": 1.25, "PBE0-D3(BJ)": 1.0, "r²SCAN-D4": 0.94, "B2GP-PLYP-D3(BJ)": 1.12, "CCSD(T)": 1.25}, {"member": "WHCl (X = Cl)", "ωB97M-V": 1.36, "PBE0-D3(BJ)": 1.42, "r²SCAN-D4": 1.39, "B2GP-PLYP-D3(BJ)": 1.33, "CCSD(T)": 1.46}], "agreement": {"margin": 0.05, "all methods": {"on_each_member's_sign": {"agree": 4, "disagree": 0}, "on_each_pair's_order": {"agree": 5, "disagree": 1}}, "PBE0-D3(BJ) against ωB97M-V": {"on_each_member's_sign": {"agree": 4, "disagree": 0}, "on_each_pair's_order": {"agree": 5, "disagree": 0, "too_close_to_tell": 1}, "mean_difference": -0.0675, "mean_absolute_difference_as_percent_of_the_mean_size": 10.0, "mean_absolute_difference_in_changes_between_members_as_percent_of_their_mean_size": 44.0}, "r²SCAN-D4 against ωB97M-V": {"on_each_member's_sign": {"agree": 4, "disagree": 0}, "on_each_pair's_order": {"agree": 5, "disagree": 0, "too_close_to_tell": 1}, "mean_difference": -0.0825, "mean_absolute_difference_as_percent_of_the_mean_size": 9.5, "mean_absolute_difference_in_changes_between_members_as_percent_of_their_mean_size": 44.0}, "B2GP-PLYP-D3(BJ) against ωB97M-V": {"on_each_member's_sign": {"agree": 4, "disagree": 0}, "on_each_pair's_order": {"agree": 5, "disagree": 0, "too_close_to_tell": 1}, "mean_difference": -0.03, "mean_absolute_difference_as_percent_of_the_mean_size": 9.7, "mean_absolute_difference_in_changes_between_members_as_percent_of_their_mean_size": 37.6}, "CCSD(T) against ωB97M-V": {"on_each_member's_sign": {"agree": 4, "disagree": 0}, "on_each_pair's_order": {"agree": 5, "disagree": 0, "too_close_to_tell": 1}, "mean_difference": 0.09, "mean_absolute_difference_as_percent_of_the_mean_size": 8.7, "mean_absolute_difference_in_changes_between_members_as_percent_of_their_mean_size": 27.4}}}, {"quantity": "the peak of the total cross section for ionisation by electrons, in Å²", "methods_and_checks": ["The binary-encounter-Bethe (BEB) model, on PySCF's Hartree–Fock orbitals with its threshold moved to DFT's ionisation energy, or on G₀W₀'s levels from ωB97X-D3(BJ). Both have core potentials beyond Ne. On 1 measured peak cross section of a transition metal's compound, BEB on Hartree–Fock's levels is off by 0.30 Å² (2.0%), but that is too few to judge."], "members": [{"member": "WCpH (X = Cp)", "BEB on Hartree–Fock's levels": 17.2, "BEB on G₀W₀'s levels": 20.0}, {"member": "WH2 (X = H)", "BEB on Hartree–Fock's levels": 7.44, "BEB on G₀W₀'s levels": 8.04}, {"member": "WHF (X = F)", "BEB on Hartree–Fock's levels": 6.7, "BEB on G₀W₀'s levels": 7.77}, {"member": "WHCl (X = Cl)", "BEB on Hartree–Fock's levels": 9.22, "BEB on G₀W₀'s levels": 10.5}], "agreement": {"BEB on G₀W₀'s levels against BEB on Hartree–Fock's levels": {"on_each_member's_sign": {"agree": 4, "disagree": 0}, "on_each_pair's_order": {"agree": 6, "disagree": 0}, "mean_difference": 1.44, "mean_absolute_difference_as_percent_of_the_mean_size": 14.2, "mean_absolute_difference_in_changes_between_members_as_percent_of_their_mean_size": 20.5}}}, {"quantity": "the mean static electronic polarisability, in Å³", "methods_and_checks": ["ωB97M-V without its VV10 term, in PySCF, with all electrons in x2c-TZVPPall and diffuse functions. The polarisability is the electronic part alone, from the dipole in small static fields. The check that follows covers only the members that are marked as within it. On 16 measured polarisabilities (of hydrides, halides, three metallocenes and OsO4), ωB97M-V is off by a mean of 0.31 Å³ (3.6%), which passes the limit of 6% that was set beforehand, as do its trends."], "members": [{"member": "WCpH (X = Cp)", "ωB97M-V": 14.5}, {"member": "WH2 (X = H)", "ωB97M-V": 8.4}, {"member": "WHF (X = F)", "ωB97M-V": 7.49}, {"member": "WHCl (X = Cl)", "ωB97M-V": 9.67}]}]}